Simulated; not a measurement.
{"formula": "CdZnS2", "space_group": "P-4m2", "property": "point defect", "of": {"defect": "interstitial H"}, "method": {"name": "DD-RSH-CAM supercell at one k-point, with the atoms held where r²SCAN left them after a search in PBEsol, and corrected for its size", "program": "VASP 6.6.1, with our DFT code for the band gap and the permittivities, and pydefect 0.10.1 for the correction", "known_error": "Hydrogen's levels were 0.13 eV from measured ones on average in eight semiconductors."}, "notes": ["Charges from +1 to −1 were calculated, in a supercell of 48 atoms whose images lie 10.5 Å apart. There, at one k-point, VASP relaxed ten defect structures with PBEsol, and then, with r²SCAN, the best at each charge that the defect held. A relaxation stops, often at its first step in the second functional, once it is predicted to gain under 4 meV more in the first or 8 meV in the second, and that gain is counted. One that runs out of steps may have up to 50 meV left. The size correction (after Kumagai and Oba) uses a static permittivity of 8.8 to 9.1 by axis.", "VASP then ran DD-RSH-CAM on four of the defect's structures and on the perfect cell, with the atoms held. Those are the states that were stable in r²SCAN or might become so, and the hybrid hasn't tested any other charge. The valence-band top is the perfect cell's highest level, moved by r²SCAN's step from its k-point to the true top, and the gap of 3.2 eV is DD-RSH-CAM's by our DFT code. DD-RSH-CAM's share of exact exchange falls from 100% at short range to 18% at long range, which is the inverse of the crystal's electronic permittivity, and is half way between at 0.4 Å.", "Only a few of its possible places were calculated, so a lower one may have been missed. Only the nearest neighbours are listed, so longer bonds may be left out.", "The remaining notes are on the crystal's structure and ground state.", "The gap in r²SCAN is typically 20 to 30% too narrow, by our tests."], "values": {"host_band_gap_eV": 3.15, "stable_charges": [1, -1], "transition_levels": [{"charges": "+1/-1", "above_valence_band_eV": 2.55, "below_conduction_band_eV": 0.6}]}, "structure": {"cell": {"a": 3.953, "c": 5.709}, "sites": [["Cd", "1a", 0, 0, 0], ["Zn", "1c", 0.5, 0.5, 0.5], ["S", "2g", 0, 0.5, 0.276]], "relaxed_in": "r²SCAN", "starting_structure": "a calculated one from the Materials Project"}, "ground_state": {"method": "r²SCAN", "program": "our DFT code", "energy_above_hull_meV_per_atom": 20, "magnetic_order": "none"}, "notes_on_the_results": {"notes": ["As the Fermi level rises through the gap, the defect's charge goes from +1 to −1. (+1/−1) lies 2.55 eV above the valence-band top and 0.60 eV below the conduction-band bottom. It takes more than one electron at once (negative U), and there the charge 0 lies 0.57 eV higher by a hydrogen-like estimate.", "Counting from the valence-band top, the study from r²SCAN's energies, in HSE06's gap of 2.5 eV, has (+1/−1) at 2.04 eV. That puts (+1/−1) 0.50 eV below HSE06's conduction-band bottom.", "At a charge of +1, it has 1 S at 1.32 Å, and one Zn atom has moved 0.8 Å away from it. At a charge of −1, it has 1 Zn at 1.72 Å and 2 Cd at 2.17 Å, and one Zn atom has moved 0.7 Å towards it.", "The remaining notes are on the crystal's structure and ground state.", "Another structure of this formula, one built by analogy in space group I-42d, lies 12 meV per atom below the crystal."]}, "run_times": {"this_property": ["Our DFT code, r²SCAN DFPT permittivity and Born charges with their ground state (4 atoms, 150 k-points, 600-point k-mesh for the field's response in a reduced basis): 75 s on 4 vCPUs (Intel Xeon).", "Our DFT code, RPA@r²SCAN dielectric matrix at one q-point with its ground state (4 atoms, 4 k-points, 801 empty bands, 150 eV screening cutoff): 10 s on 4 vCPUs (Intel Xeon).", "Our DFT code, DD-RSH-CAM single point (4 atoms, 108 k-points): 38 s on 16 vCPUs (Intel Xeon).", "Our DFT code, r²SCAN single point (4 atoms, 96 k-points): 2 s on 4 vCPUs (Intel Xeon).", "Our DFT code, HSE06 single point (4 atoms, 108 k-points): 6 s on 16 vCPUs (Intel Xeon).", "Our DFT code, r²SCAN single point with band energies (4 atoms, 216 k-points, bands at 4 k-points): 4 s on 4 vCPUs (Intel Xeon).", "Our DFT code, r²SCAN DFPT Γ-point phonons, permittivity and Born charges with their ground state (4 atoms, 150 k-points, 600-point k-mesh for the field's response in a reduced basis): 1.7 min on 4 vCPUs (Intel Xeon).", "pydefect, finite-size charge corrections, 16 runs: 1 to 4 s each on 4 vCPUs, summing to 39 s.", "Its runs, timed or not, include those on the perfect crystal, and the semilocal search for the defect's structures."]}}